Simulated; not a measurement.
{"formula": "TmCuPb", "space_group": "P6_3mc", "property": "optical response and colour of a metal", "method": {"name": "r²SCAN", "program": "our DFT code", "known_error": "In our tests on 21 metals, its reflectance near 633 nm missed the measured one by 4 percentage points in the median, but by 19 to 28 in copper, TiN and AuAl₂, and in an earlier test by 38 in VN."}, "notes": ["The spectrum is that of independent particles, without local fields or spin–orbit coupling. The free electrons' damping isn't calculated, but taken as 0.1 eV. The transitions between bands are smeared by 0.1 eV, and their lifetimes, which would smooth peaks and dips, are left out.", "A reflectance is a flat surface's at normal incidence, and the colour is that of its mirror reflection in daylight. They and ε are means over polarisations. The film is free-standing and has that mean ε, and the sunlight is AM1.5G. The sphere is far smaller than the wavelength, and a value for a range is a mean over photon energy.", "r²SCAN puts the filled d bands of Cu too high, so any transitions from them begin too low, in a true metal by some tenths of an eV. The 4f electrons of Tm are held in the core, so every transition from or to them is missing.", "The lowest plasmon is taken as the first energy at which ε₁ rises through zero with an ε₂ under 2, or under 5 if that zero is sharp. The strongest peak of energy loss can lie far higher. Over 8 eV ε₁ often grazes zero, so the plasmon can be many eV wide, and another zero could have counted. Its energy hasn't been tested against measurement.", "The remaining notes are on the crystal's structure and ground state.", "A real form can lie above another if it is made at high pressure or temperature. DFT can also misrank two forms, as r²SCAN puts rutile above anatase, and hcp Co above bcc.", "Tm is calculated as trivalent, with its 4f electrons held in the core, so their moment and levels are left out. Its PAW file is pslibrary's, regenerated with an added f projector that was set by agreement with VASP.", "The ground state's values with spin–orbit coupling are our DFT code's without it, plus the changes that VASP finds in r²SCAN, since our DFT code can't add it with our PAW files that hold 4f electrons in the core."], "values": {"unscreened_plasma_energy_of_free_electrons_eV": 2.19, "least_unscreened_plasma_energy_over_polarisations_eV": 1.48, "polarisation_of_plasmon_and_onset": "across c", "lowest_plasmon_eV": 13.49, "interband_onset_eV": null, "reflectance_percent": {"450 nm": 51, "550 nm": 58, "633 nm": 59, "650 nm": 58}, "permittivity_at_633_nm": {"ε1": 15, "ε2": 36}, "interband_ε2": {"0.5 eV": 2.8, "0.75 eV": 3.7, "1 eV": 18, "1.25 eV": 18, "1.5 eV": 15, "2 eV": 36, "3 eV": 14, "5 eV": 9.6}, "colour_CIELAB": {"L*": 80, "a*": -1, "b*": 6, "C*": 6}, "sunlight_absorbed_by_an_opaque_piece_percent": 49, "daylight_through_a_10_nm_film_percent": 15, "width_of_hyperbolic_range_eV": 0.0, "absorption_of_a_small_sphere_in_water_um2_per_um3": {"400 to 700 nm": 12, "700 to 1350 nm": 2.6}, "mean_interband_ε2_from_800_to_2500_nm": 12}, "structure": {"cell": {"a": 4.533, "c": 7.281}, "sites": [["Tm", "2a", 0, 0, 0], ["Cu", "2b", "1/3", "2/3", 0.1648], ["Pb", "2b", "1/3", "2/3", 0.7692]], "relaxed_in": "r²SCAN", "starting_structure": "a calculated one from the Materials Project"}, "ground_state": {"method": "r²SCAN", "program": "our DFT code", "energy_above_hull_meV_per_atom": 30, "magnetic_order_without_4f_moments": "none"}, "notes_on_the_results": {"notes": ["The free electrons' plasma energy is 2.19 eV (2.5 across c and 1.5 along c). The plasmon is given for light polarised across c, where the crystal conducts best. That polarisation's ε₁ first rises through zero at 0.49 eV, but with an ε₂ of 8.4 that is too damped to count as a plasmon. The lowest zero that is sharp, or has little loss, is the plasmon at 13.49 eV.", "Up to 8 eV, the mean ε₂ of the transitions between bands has local peaks of 23 at 1.1 eV, 36 at 2.0 eV and 17 at 3.9 eV. For light polarised across c, the ε₂ of the transitions between bands is already over 1 at 0.3 eV, the lowest energy that is looked at, so no onset is given. A clear window, in which it stays under 1 just above the plasmon, is looked for only where the plasmon lies under 5 eV.", "At 633 nm, depending on the polarisation, it reflects 58% across c and 61% along c, a contrast of 3 points.", "The absorption of a small sphere of it in water has no strong, clear peak between 0.5 and 5 eV, but rises to 55 μm² per μm³ by 5 eV. The sphere's plasmon needs ε₁ near −3.5 and a small ε₂.", "From 2.28 eV to 3.91 eV, ε₁ is negative for one polarisation and positive for another, and that is the widest of several such stretches. But to count as hyperbolic it has to be larger in size than ε₂ in both, and no such range is 0.05 eV wide. Within that stretch it comes nearest at 2.80 eV, where ε is 3.7 + 15i across c and −7.1 + 15i along c.", "The remaining notes are on the crystal's structure and ground state.", "The crystal lies 30 meV per atom above another structure of this formula, one from OQMD in space group F-43m."]}, "run_times": {"this_property": ["Our DFT code, r²SCAN single point with independent-particle optics (6 atoms, 600 k-points, 48 empty bands): 8.6 min on 4 vCPUs (AMD EPYC)."]}}